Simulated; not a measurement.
{"formula": "Sr2YAg5S6", "space_group": "C2/m", "property": "point defect", "of": {"defect": "Y vacancy"}, "method": {"name": "HSE06 supercell at one k-point, with the atoms held where r²SCAN left them after a search in PBEsol, and corrected for its size", "program": "VASP 6.6.1, with our DFT code for the band gap and the permittivities, and pydefect 0.10.1 for the correction"}, "notes": ["Charges from +1 to −3 were calculated, in a supercell of 70 atoms whose images lie 11.2 Å apart. There, at one mean-value k-point, away from Γ, VASP relaxed 31 defect structures with PBEsol, and then, with r²SCAN, the best at each charge that the defect held. A relaxation stops, often at its first step in the second functional, once it is predicted to gain under 4 meV more in the first or 8 meV in the second, and that gain is counted. One that runs out of steps may have up to 50 meV left. The size correction (after Kumagai and Oba) uses a static permittivity of 13.9 to 15.1 by axis.", "Only the nearest neighbours are listed, so longer bonds may be left out.", "The remaining notes are on the crystal's structure and ground state.", "r²SCAN puts Cu's and Ag's filled d levels too high, so such a compound's gap is typically 0.6 to 1.1 eV too narrow, and can close."], "caution": "Some of these results are doubtful; see the notes after them.", "values": {"host_band_gap_eV": 2.29, "stable_charges": null, "transition_levels": [{"charges": "+1/-1", "above_valence_band_eV": null, "below_conduction_band_eV": null}, {"charges": "-1/-3", "above_valence_band_eV": null, "below_conduction_band_eV": null}]}, "structure": {"cell": {"a": 13.724, "b": 4.048, "c": 11.226, "beta": 96.6}, "sites": [["Ag", "2a", 0, 0, 0], ["Ag", "4i", 0.0122, 0, 0.2509], ["Ag", "4i", 0.3479, 0, 0.0415], ["Sr", "4i", 0.2568, 0, 0.6953], ["Y", "2d", 0, 0.5, 0.5], ["S", "4i", 0.1289, 0, 0.4504], ["S", "4i", 0.1579, 0, 0.1135], ["S", "4i", 0.3998, 0, 0.271]], "relaxed_in": "r²SCAN", "starting_structure": "a calculated one, made by putting other elements into a structure from the Materials Project or the Crystallography Open Database and relaxing it with the learned potential PET-OMat"}, "ground_state": {"method": "r²SCAN", "program": "our DFT code", "energy_above_hull_meV_per_atom": 0, "magnetic_order": "none"}, "notes_on_the_results": {"notes": ["VASP then ran HSE06 on four of the defect's structures and on the perfect cell, with the atoms held. Those are the states that were stable in r²SCAN or might become so, and the hybrid hasn't tested any other charge. The valence-band top is the perfect cell's highest level, moved by r²SCAN's step from its k-point to the true top, and the gap of 2.3 eV is HSE06's by our DFT code.", "As the Fermi level rises through the gap, the defect's charge seems to go from +1 to −1, then −3. (+1/−1) isn't settled, and came out 0.50 eV above the valence-band top and 1.79 eV below the conduction-band bottom. It takes more than one electron at once (negative U), and there the charge 0 lies 0.27 eV higher. (−1/−3) isn't settled: at a charge of −2, no state was found that holds its hole, but with a calculated band mass of 0.91 free-electron masses that would be bound too tightly for a hydrogen-like model. Whatever that state's energy, the charges −1 and −3 cross 0.61 eV above the valence-band top and 1.68 eV below the conduction-band bottom. The charge of −1 may not be stable at all, since the state at a charge of −2 may lie lower.", "Counting from the valence-band top, the study from r²SCAN's energies, in the same gap, has (+1/−1) at 0.46 eV; (−1/−3) unsettled at 0.56 eV.", "At a charge of −3, its 6 nearest S (at first 2.78 Å away) move about 0.25 Å outwards. At a charge of −1, one S atom nearby moves 1.2 Å towards the site, and then has 1 S at 2.12 Å and 1 Ag at 2.49 Å. At a charge of +1, one S atom nearby moves 1.9 Å towards the site, and then has 2 S at 2.10 Å.", "At a charge of −1 at least one starting structure didn't settle, or rearranged the whole cell, and is left out. At a charge of −1 or above, the vacancy's holes can bond the anions around it in many ways. So further starting structures brought those anions together, or moved one towards the empty site. The most promising new structures, if any, were also relaxed in r²SCAN, and count where it finds them clearly lower. A still lower one isn't ruled out."], "on_the_method": {"known_error": "This sort of defect wasn't checked systematically, but donors' levels deeper than 0.1 eV were 0.3 eV from measured ones on average, and anion vacancies' 0.5 eV."}}, "run_times": {"this_property": ["Our DFT code, r²SCAN single point (14 atoms, 36 k-points): 16 s on 4 vCPUs (Intel Xeon Platinum 8488C).", "Our DFT code, HSE06 single point with band energies (14 atoms, 36 k-points, bands at 2 k-points): 69 s on 16 vCPUs (AMD EPYC).", "Our DFT code, r²SCAN single point with band energies (14 atoms, 96 k-points, bands at 4 k-points): 42 s on 4 vCPUs (Intel Xeon).", "Our DFT code, r²SCAN DFPT Γ-point phonons, permittivity and Born charges with their ground state (14 atoms, 60 k-points, further k-points of its own for the field's response): 82 s on 16 vCPUs (AMD EPYC).", "pydefect, finite-size charge corrections, 35 runs: 2 to 4 s each on 4 vCPUs, summing to 85 s.", "Its runs, timed or not, include those on the perfect crystal, and the semilocal search for the defect's structures."]}}